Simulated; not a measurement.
{"property": "formation energy and charge levels of a defect in a 2D semiconductor or insulator", "host": "monolayer SnS₂ (1T)", "formula": "SnS2", "defect": "Zn on a site of Sn beside an adatom of H", "symbol": "Zn_Sn–H_ad", "series": ["Atoms on a site of Sn, beside an adatom of H, in monolayer SnS₂, with what is put in changing", "Monolayers with Zn on the site of a cation beside H as an adatom, with the host changing"], "method": "Plane-wave PAW DFT in our DFT code, on a free-standing monolayer that repeats only in its plane, with no symmetry and no vibrations. r²SCAN+rVV10 made 101 rough relaxations in a cell of 36 sites at one k-point, from different sites, remade bonds, random moves and net spins, and from the lowest neutral shapes among 120 relaxations in a learned potential. The search had no starts from the learned potential PET-MAD. In 3,051 other cases its starts gave a neutral form over 0.1 eV (4% of a typical gap) below the other first starts' in 1.0%, and such a form of another defect in 2.4%. That test covered only neutral states. r²SCAN+rVV10 relaxed the lowest few at each charge in the main cell of 108 sites at Γ, and HSE06, which has no dispersion here, relaxed the lowest few of those, and each charge's shape at the next. r²SCAN+rVV10 also tried HSE06's lowest. rev-vdW-DF2 relaxed only r²SCAN+rVV10's lowest, or failing that HSE06's. Each of these three functionals has its own lattice, which is held. Forces were brought under 0.025 eV/Å. The charges from −2 to +2 were tried. The screened hybrid is a single point on HSE06's structure. It is r²SCAN with a share of exact exchange that follows the sheet's calculated screening, from 13% at short range to 100% at long range. Spin–orbit coupling is only in the values that name it, which are single points with any moment along the normal. Each listed charge's lowest state in the main cell was tested by our DFT code's search for lower electronic states. A charged cell is corrected to a lone defect by our own form of the dielectric-slab correction (after Komsa and others, Phys. Rev. X 4, 031044), with r²SCAN+rVV10's static polarisabilities and the far atoms' potentials.", "lab_check_and_known_error": "This kind missed its lab check for levels, sites and ionisation energies, and passed it for the type of doping. The levels were measured by tunnelling in Mo and W dichalcogenides on substrates, while these sheets are free, and are themselves uncertain by 0.1 to 0.35 eV. With spin–orbit shifts added, HSE06's one-electron levels missed 21 measured depths by 0.30 eV on average (14% of the gap, against a mark of 10%), mostly by being shallower, and ordered 87% of clearly different pairs rightly. Its charge transition levels missed 12 by 0.29 eV (15%), the screened hybrid's by 0.27 (14%), and both ordered only 55% rightly. HSE06 had the measured type of doping in 24 of 26 cases, and the site, shape or spin in 10 of 14, some of them measured on thicker crystals, and two hosts' ionisation energies missed by 3% on average. Before doubtful measurements were set aside those were 25 of 29, 10 of 15 and, for three hosts, 6%. No formation energy was checked against a measurement. In r²SCAN+rVV10, and mostly in Mo and W dichalcogenides, a cell about twice as large moved formation energies and levels by 0.02 eV on average (under 1% of the mean energy or gap), though a shallow carrier's can move by 0.2. In that functional VASP repeated 49 formation energies to 0.02 eV on average (0.7% of their mean size), and 99 levels to under 0.01 eV (0.3% of the gap). In 59 cases from across this kind, a search with three times the starts found an HSE06 state that was over 0.1 eV lower (4% of a typical gap) at 10 of 195 charges, by up to 0.85 eV, though at none in a Mo or W dichalcogenide.", "definitions": "A defect counts as named while its guests stay near their sites and no other atom leaves its own by most of a bond. Other defects of the same atoms, such as swaps, weren't searched in full. Charge transition levels are thermodynamic, between the lowest shapes and spins found at each charge, and include the weakly screened energy of charging a sheet in vacuum. Of the band gaps, only the screened hybrid's and G₀W₀'s have that energy too, so a level just beyond another method's edge (a negative depth) can be inside a free sheet's gap. The screened hybrid's depths can be a few tenths of an eV too large, as its gap is mostly wider than G₀W₀'s and lacks spin–orbit coupling. A substrate or a dielectric would narrow the gap, and make donors and acceptors shallower. A carrier spreads over the cell if its mean weight on the outer half of the atoms is over 60% of that on all. A charge that is only such a carrier isn't counted, and a method that doesn't hold a charge has no value for its levels. A defect that is positive at mid-gap acts as a donor, and one that is negative as an acceptor, while a neutral one may still be a deep trap. There two charges are given where a level lies within 0.1 eV, and a neutral defect's spread carrier counts as given up. The screening length is 2π times the in-plane polarisability. One-electron levels are Kohn–Sham eigenvalues above that method's valence band, aligned by the far atoms with no charge correction. They're among the ten bands on either side of the last filled one, less those that spread over the cell. Without spin or spin–orbit coupling each holds two electrons. HSE06's solid reservoirs have r²SCAN+rVV10's cells, which are scaled to its own minimum unless they hold layers, chains or molecules. In a limit that is rich in one of the host's elements, the monolayer sets the other's, and no further compound is considered. A method in which the monolayer is unstable against its elements has no such limits. Heights count from the bent sheet, and nearest atoms are in Å from the defect's middle, with z along the normal. Moments are Hirshfeld's. A small v is a vacancy.", "notes": ["Zn_Sn–H_ad(0) is counted, in r²SCAN+rVV10 and the runs that start from it, with another shape. There: One Zn lies 0.31 Å along the normal and 0.27 Å sideways from a site of Sn, with 5 S at 2.37, 2.41 (×2) and 2.49 (×2) Å. From it, that site's other neighbours are 1 S at 3.23 Å. One H lies 1.01 Å beyond the sheet's outer plane of atoms, leaning from its nearest atom, with 1 S at 1.35 Å. The Zn and the H are 4.57 Å apart.", "At the charge -2, r²SCAN+rVV10 didn't hold a further electron at the defect."], "host_values": {"lattice_constants_Å": {"HSE06": [3.66], "r²SCAN+rVV10": [3.655], "rev-vdW-DF2": [3.683]}, "bonds_in_HSE06_Å": {"Sn–S": [2.56]}, "band_gap_eV": {"HSE06": 2.52, "screened hybrid": 3.58, "r²SCAN+rVV10": 1.95, "rev-vdW-DF2": 1.48, "r²SCAN+rVV10 with spin–orbit coupling": 1.96, "G₀W₀ from r²SCAN, on HSE06's structure": 3.38}, "valence_band_from_the_vacuum_eV": {"HSE06": -7.44, "screened hybrid": -8.03, "r²SCAN+rVV10": -7.11, "rev-vdW-DF2": -6.95, "r²SCAN+rVV10 with spin–orbit coupling": -7.11}, "static_screening_length_in_r²SCAN+rVV10_Å": 46.2, "carriers_trapped_by_the_perfect_sheet": {"about": "In the same cells and methods, the sheet with no defect was searched for a pair of holes or of electrons that traps itself, from joined atoms and broken bonds, and in HSE06 for a single carrier, from a few distortions. A positive depth means that they are lower trapped than in the band, and a negative one that the state is metastable. No barrier to trapping was calculated, and none of this was checked against a measurement.", "states": [{"carriers": "two holes", "structure_in_HSE06": "Of the host's atoms, these have drawn together: S–S from 3.66 to 2.11 Å. Of the host's atoms, these have drawn apart: S–Sn from 2.56 to 3.73 Å and S–Sn from 2.56 to 3.74 Å. The sheet bends by 0.2 Å across the cell.", "transition": "(+2/0)", "above_the_valence_band_eV": {"HSE06": 0.08, "screened hybrid": 0.51, "r²SCAN+rVV10": -0.37}}]}, "formation_energy_eV_per_formula_unit": {"HSE06": -1.36, "r²SCAN+rVV10": -1.38, "rev-vdW-DF2": -1.11}}, "formation_energy_when_neutral_eV": {"caution": "Some of these results are doubtful; see the notes after them.", "from hcp Zn, H₂ gas and α-Sn": {"HSE06": 1.02, "r²SCAN+rVV10": 1.03, "rev-vdW-DF2": 0.91}, "on the two limits": "They are lower bounds, since a guest's own compounds with the host's elements may form first, which can raise them by several eV.", "Sn-rich, with Zn from hcp Zn and H from H₂ gas": {"HSE06": 1.02, "r²SCAN+rVV10": 1.03, "rev-vdW-DF2": 0.91}, "S-rich, with Zn from hcp Zn and H from H₂ gas": {"HSE06": -0.34, "r²SCAN+rVV10": -0.35, "rev-vdW-DF2": -0.2}, "notes_on_the_results": {"caution": ["At the charge 0, r²SCAN+rVV10 has another shape or spin than HSE06, and rev-vdW-DF2 starts from that."]}}, "energy_to_part_it_into_its_two_neutral_defects_eV": {"HSE06": 1.32, "r²SCAN+rVV10": 1.53, "rev-vdW-DF2": 1.06}, "charge_with_the_Fermi_level_at_mid_gap": {"HSE06": "+1 or -1", "screened hybrid": "-1", "r²SCAN+rVV10": "0 or -1", "rev-vdW-DF2": "0 or -1"}, "charges_stable_within_the_gap": {"HSE06": [1, -1], "screened hybrid": [1, -1]}, "charge_transition_levels": [{"transition": "(+2/+1)", "from_the_vacuum_eV": {"HSE06": -8.07, "screened hybrid": -8.15, "r²SCAN+rVV10": -8.0, "r²SCAN+rVV10 with spin–orbit coupling": -8.0}, "above_the_valence_band_eV": {"HSE06": -0.63, "screened hybrid": -0.13, "r²SCAN+rVV10": -0.89, "r²SCAN+rVV10 with spin–orbit coupling": -0.89}, "below_the_conduction_band_eV": {"HSE06": 3.15, "screened hybrid": 3.71, "r²SCAN+rVV10": 2.84, "r²SCAN+rVV10 with spin–orbit coupling": 2.85}, "notes_on_the_results": {"caution": ["In HSE06 and the screened hybrid the perfect sheet's own level for trapped holes is deeper than this one or within 0.2 eV of it, so in this step the defect holds them little better, if at all."]}}, {"transition": "(+1/0)", "from_the_vacuum_eV": {"HSE06": -6.18, "screened hybrid": -6.38, "r²SCAN+rVV10": -6.52, "rev-vdW-DF2": -6.42, "r²SCAN+rVV10 with spin–orbit coupling": -6.51}, "above_the_valence_band_eV": {"HSE06": 1.26, "screened hybrid": 1.64, "r²SCAN+rVV10": 0.6, "rev-vdW-DF2": 0.53, "r²SCAN+rVV10 with spin–orbit coupling": 0.6}, "below_the_conduction_band_eV": {"HSE06": 1.26, "screened hybrid": 1.94, "r²SCAN+rVV10": 1.36, "rev-vdW-DF2": 0.96, "r²SCAN+rVV10 with spin–orbit coupling": 1.36}, "notes_on_the_results": {"caution": ["At the charge 0, r²SCAN+rVV10 has another shape or spin than HSE06, and rev-vdW-DF2 starts from that. In HSE06 the charge 0 is never the lowest (negative U)."]}}, {"transition": "(0/-1)", "from_the_vacuum_eV": {"HSE06": -6.34, "screened hybrid": -6.39, "r²SCAN+rVV10": -6.17, "rev-vdW-DF2": -6.11, "r²SCAN+rVV10 with spin–orbit coupling": -6.17}, "above_the_valence_band_eV": {"HSE06": 1.1, "screened hybrid": 1.64, "r²SCAN+rVV10": 0.94, "rev-vdW-DF2": 0.83, "r²SCAN+rVV10 with spin–orbit coupling": 0.94}, "below_the_conduction_band_eV": {"HSE06": 1.42, "screened hybrid": 1.94, "r²SCAN+rVV10": 1.01, "rev-vdW-DF2": 0.65, "r²SCAN+rVV10 with spin–orbit coupling": 1.02}, "notes_on_the_results": {"caution": ["At the charge 0, r²SCAN+rVV10 has another shape or spin than HSE06, and rev-vdW-DF2 starts from that. In HSE06 the charge 0 is never the lowest (negative U)."]}}, {"transition": "(+1/-1)", "from_the_vacuum_eV": {"HSE06": -6.26, "screened hybrid": -6.38, "r²SCAN+rVV10": -6.34, "rev-vdW-DF2": -6.27, "r²SCAN+rVV10 with spin–orbit coupling": -6.34}, "above_the_valence_band_eV": {"HSE06": 1.18, "screened hybrid": 1.64, "r²SCAN+rVV10": 0.77, "rev-vdW-DF2": 0.68, "r²SCAN+rVV10 with spin–orbit coupling": 0.77}, "below_the_conduction_band_eV": {"HSE06": 1.34, "screened hybrid": 1.94, "r²SCAN+rVV10": 1.18, "rev-vdW-DF2": 0.8, "r²SCAN+rVV10 with spin–orbit coupling": 1.19}}], "agreement_of_the_methods": "HSE06, r²SCAN+rVV10 and rev-vdW-DF2 agree on the sign of the formation energy from the elements, and span 0.12 eV, or 12% of the largest. HSE06, screened hybrid, r²SCAN+rVV10 and rev-vdW-DF2 agree on its charge at mid-gap, though a level lies close to there. From the vacuum, the 3 functionals' (+2/+1) levels span 0.15 eV, or 6% of HSE06's gap. From the vacuum, the 4 functionals' (+1/0) levels span 0.34 eV, or 13% of HSE06's gap. From the vacuum, the 4 functionals' (0/-1) levels span 0.28 eV, or 11% of HSE06's gap. From the vacuum, the 4 functionals' (+1/-1) levels span 0.12 eV, or 5% of HSE06's gap.", "states": [{"charge": 2, "method": "HSE06", "net_spin_μB": 1, "structure": "One Zn lies 1.28 Å along the normal and 0.50 Å sideways from a site of Sn, with 4 S at 2.25 (×2), 2.32 and 2.53 Å. From it, that site's other neighbours are 2 S at 3.13 and 4.16 Å. One H lies 1.13 Å beyond the sheet's outer plane of atoms, leaning from its nearest atom, with 1 S at 1.35 Å. Around a taken site of Sn, S–S has closed from 3.59 to 3.12 Å. Of the host's atoms, these have drawn together: S–S from 3.59 to 2.11 Å. Of the host's atoms, these have drawn apart: S–Sn from 2.56 to 3.02 Å. The sheet bends by 0.5 Å across the cell. The Zn and the H are 5.47 Å apart.", "largest_moments_μB": ["S 0.46", "S 0.42"], "Bader_charges_e": ["Zn +0.96", "H +0.05"], "one_electron_levels_in_the_gap_eV": {"HSE06": ["1.10: down, empty, 91% on S"], "r²SCAN+rVV10 with spin–orbit coupling": ["0.21: empty"]}, "charge_correction_eV": 2.49, "nearest_atoms": ["Zn 1.03 0.80 -1.39", "H -1.99 -1.10 2.75", "S -1.02 -0.71 1.90", "S 1.06 -1.41 -0.68", "S 0.89 2.16 0.74", "S 2.28 -0.87 0.95", "S 3.04 1.48 -2.11", "S -1.11 1.46 -1.55", "S -4.60 -0.72 1.61", "Sn -2.78 0.33 0.19", "Sn -0.92 -2.89 0.49", "S -2.78 -3.97 1.75", "Sn 2.79 3.51 -0.51", "Sn -0.94 3.64 -0.19", "Sn 4.66 0.32 -0.49", "S 0.87 4.62 -1.75", "S -2.66 2.52 1.42"], "next_states_found": [{"higher_by_eV": {"HSE06": 0.03}, "net_spin_μB": 1, "structure": "One Zn lies 1.29 Å along the normal and 0.49 Å sideways from a site of Sn, with 4 S at 2.25 (×2), 2.32 and 2.53 Å. From it, that site's other neighbours are 2 S at 3.11 and 4.41 Å. One H lies 1.74 Å along the normal and 1.13 Å sideways from a site of Sn, with 1 S at 1.35 Å. Around a taken site of Sn, S–S has closed from 3.59 to 3.11 Å. Of the host's atoms, these have drawn together: S–S from 3.59 to 2.11 Å. Of the host's atoms, these have drawn apart: S–Sn from 2.56 to 3.04 Å. The sheet bends by 0.5 Å across the cell. The Zn and the H are 3.51 Å apart."}]}, {"charge": 1, "method": "HSE06", "net_spin_μB": 0, "structure": "One Zn lies 0.97 Å along the normal and 0.65 Å sideways from a site of Sn, with 4 S at 2.27, 2.31, 2.34 and 2.42 Å. From it, that site's other neighbours are 2 S at 3.11 and 3.84 Å. One H lies 1.05 Å beyond the sheet's outer plane of atoms, leaning from its nearest atom, with 1 S at 1.35 Å. Of the host's atoms, these have drawn together: S–S from 3.59 to 2.10 Å. The sheet bends by 0.4 Å across the cell. The Zn and the H are 5.12 Å apart.", "Bader_charges_e": ["Zn +0.96", "H +0.04"], "one_electron_levels_in_the_gap_eV": {"HSE06": [], "r²SCAN+rVV10 with spin–orbit coupling": ["0.06 (×2): filled"]}, "charge_correction_eV": 0.62, "nearest_atoms": ["Zn 0.97 0.88 -1.05", "H -2.02 -1.11 2.60", "S -0.97 -0.76 1.82", "S 1.16 -1.42 -0.62", "S 2.37 -0.96 1.04", "S 1.04 2.21 0.98", "S -1.12 1.40 -1.74", "S 3.04 1.41 -1.92", "S -4.48 -0.77 1.47", "Sn -2.66 0.30 -0.04", "Sn -0.82 -2.93 0.45", "S -2.70 -4.03 1.69", "Sn -0.82 3.44 -0.21", "Sn 2.85 3.42 -0.30", "Sn 4.70 0.27 -0.40", "S 1.01 4.53 -1.69", "S -2.61 2.40 1.36", "Sn -4.46 -2.92 0.11", "S -2.46 -1.92 -1.24"], "next_states_found": [{"higher_by_eV": {"HSE06": 1.09}, "net_spin_μB": 2, "structure": "One Zn lies 0.62 Å along the normal and 0.32 Å sideways from a site of Sn, with 5 S at 2.30, 2.35 (×2) and 2.55 (×2) Å. From it, that site's other neighbours are 1 S at 3.54 Å. One H lies 1.06 Å beyond the sheet's outer plane of atoms, leaning from its nearest atom, with 1 S at 1.35 Å. Around a taken site of Sn, S–S has closed from 3.59 to 3.09 Å (×2). The sheet bends by 0.3 Å across the cell. The Zn and the H are 4.87 Å apart."}]}, {"charge": 0, "method": "HSE06", "net_spin_μB": 1, "structure": "One Zn lies 0.64 Å along the normal and 0.33 Å sideways from a site of Sn, with 4 S at 2.34 (×2), 2.37 and 2.46 Å. From it, that site's other neighbours are 2 S at 3.18 and 3.39 Å. One H lies 0.99 Å beyond the sheet's outer plane of atoms, leaning from its nearest atom, with 1 S at 1.35 Å. The sheet bends by 0.2 Å across the cell. The Zn and the H are 4.71 Å apart.", "largest_moments_μB": ["S 0.71", "S 0.12"], "Bader_charges_e": ["Zn +0.97", "H +0.04"], "one_electron_levels_in_the_gap_eV": {"HSE06": ["0.07: up, filled, 90% on S, 5% on Sn", "0.07: down, filled, 91% on S, 6% on Sn", "1.28: down, empty, 94% on S"], "r²SCAN+rVV10 with spin–orbit coupling": ["0.12: filled", "0.58: empty"]}, "nearest_atoms": ["Zn 1.54 0.83 -0.68", "H -1.54 -0.83 2.48", "S -0.67 -0.19 1.67", "S 2.93 0.02 1.17", "S -0.50 1.94 -1.17", "S 3.20 2.12 -1.71", "S 1.16 -1.31 -1.57", "S 1.30 3.18 1.45", "S -2.42 -3.30 1.46", "S -4.29 -0.11 1.53", "Sn -0.58 -2.26 -0.03", "Sn -2.43 0.97 0.15", "Sn 4.87 0.97 -0.16", "Sn 3.04 -2.17 -0.09", "Sn 3.09 4.12 -0.20", "Sn -0.59 4.15 0.05", "S 1.24 -3.27 1.43", "Sn -4.26 -2.22 0.05", "S -2.43 -1.12 -1.36"], "next_states_found": [{"higher_by_eV": {"HSE06": 0.02}, "net_spin_μB": 1, "structure": "One Zn lies 0.66 Å along the normal and 0.39 Å sideways from a site of Sn, with 4 S at 2.33 (×2), 2.39 and 2.46 Å. From it, that site's other neighbours are 2 S at 2.98 and 3.71 Å. One H lies 1.63 Å along the normal and 1.10 Å sideways from a site of Sn, with 1 S at 1.35 Å. Around a taken site of Sn, S–S has closed from 3.59 to 3.10 Å. The sheet bends by 0.2 Å across the cell. The Zn and the H are 2.75 Å apart."}, {"higher_by_eV": {"HSE06": 0.05}, "net_spin_μB": 1, "structure": "One Zn lies 0.35 Å along the normal and 0.27 Å sideways from a site of Sn, with 5 S at 2.38, 2.41 (×2), 2.50 and 2.52 Å. From it, that site's other neighbours are 1 S at 3.28 Å. One H lies 1.02 Å beyond the sheet's outer plane of atoms, leaning from its nearest atom, with 1 S at 1.35 Å. The sheet bends by 0.2 Å across the cell. The Zn and the H are 4.62 Å apart."}]}, {"charge": -1, "method": "HSE06", "net_spin_μB": 0, "structure": "One Zn lies 0.33 Å along the normal and 0.26 Å sideways from a site of Sn, with 5 S at 2.37, 2.48 (×2) and 2.58 (×2) Å. From it, that site's other neighbours are 1 S at 3.22 Å. One H lies 0.97 Å beyond the sheet's outer plane of atoms, leaning from its nearest atom, with 1 S at 1.34 Å. The Zn and the H are 4.56 Å apart.", "Bader_charges_e": ["Zn +1.01", "H +0.03"], "one_electron_levels_in_the_gap_eV": {"HSE06": ["0.09: filled, 91% on S, 6% on Sn", "0.52: filled, 91% on S, 5% on Zn"], "r²SCAN+rVV10 with spin–orbit coupling": ["0.03 (×2): filled", "0.10 (×4): filled", "0.12 (×2): filled", "0.17 (×2): filled", "0.64 (×2): filled"]}, "charge_correction_eV": 0.59, "nearest_atoms": ["Zn 1.57 0.90 -0.33", "H -1.57 -0.90 2.45", "S -0.62 -0.36 1.67", "S 3.31 1.90 -1.58", "S 1.27 -1.33 -1.36", "S 1.38 2.84 1.37", "S -0.51 1.76 -1.38", "S 3.16 -0.23 1.38", "S -4.18 -0.28 1.46", "S -2.33 -3.48 1.46", "Sn -0.47 -2.42 0.03", "Sn -2.32 0.80 0.01", "Sn 3.16 3.89 -0.05", "Sn 4.96 0.78 -0.04", "Sn -0.43 3.86 0.01", "Sn 3.14 -2.31 0.03", "Sn -4.15 -2.40 0.01", "S -2.32 -1.35 -1.40"], "next_states_found": [{"higher_by_eV": {"HSE06": 0.01}, "net_spin_μB": 0, "structure": "One Zn lies 0.46 Å along the normal and 0.24 Å sideways from a site of Sn, with 5 S at 2.35, 2.44 (×2), 2.64 and 2.66 Å. From it, that site's other neighbours are 1 S at 3.53 Å. One H lies 1.64 Å along the normal and 1.13 Å sideways from a site of Sn, with 1 S at 1.35 Å. The Zn and the H are 2.53 Å apart."}]}], "lowest_neutral_shapes_of_the_search": [{"method": "r²SCAN+rVV10, roughly, in the small cell", "above_the_lowest_eV": 0.0, "net_spin_μB": 1, "structure": "One Zn lies 0.30 Å along the normal and 0.27 Å sideways from a site of Sn, with 5 S at 2.37, 2.42 (×2) and 2.49 (×2) Å. From it, that site's other neighbours are 1 S at 3.21 Å. One H lies 1.01 Å beyond the sheet's outer plane of atoms, leaning from its nearest atom, with 1 S at 1.35 Å. The Zn and the H are 4.56 Å apart."}, {"method": "r²SCAN+rVV10, roughly, in the small cell", "above_the_lowest_eV": 0.06, "net_spin_μB": 1, "structure": "One Zn lies 0.37 Å along the normal and 0.27 Å sideways from a site of Sn, with 5 S at 2.36, 2.41 (×2) and 2.50 (×2) Å. From it, that site's other neighbours are 1 S at 3.55 Å. One H lies 1.69 Å along the normal and 1.14 Å sideways from a site of Sn, with 1 S at 1.35 Å. The Zn and the H are 2.53 Å apart."}, {"method": "r²SCAN+rVV10, roughly, in the small cell", "above_the_lowest_eV": 1.13, "net_spin_μB": 1, "structure": "One S lies 1.15 Å inwards and 0.67 Å sideways from a site of S, with 1 S at 2.14 Å, 1 Zn at 2.30 Å and 2 Sn at 2.60 and 2.81 Å. One Zn lies 0.87 Å along the normal and 0.69 Å sideways from a site of Sn, with 4 S at 2.26, 2.28, 2.30 and 2.42 Å. From it, that site's other neighbours are 2 S at 3.25 and 3.83 Å. One H lies 1.12 Å beyond the sheet's outer plane of atoms, leaning from its nearest atom, with 1 S at 1.35 Å. The two sites are 2.57 Å apart. The sheet bends by 0.2 Å across the cell. The Zn and the H are 5.11 Å apart."}], "run_times": ["r²SCAN+rVV10 single point in our DFT code (36 atoms): 12 s on 4 vCPUs (AMD EPYC).", "r²SCAN+rVV10 rough relaxations of the search, up to eight in turn, in our DFT code, 17 runs (37 atoms): 43 to 1,088 s each on 4 vCPUs (AMD EPYC 9755).", "relaxations with a learned potential, and not DFT (37 atoms): 3 s on one shared H100.", "r²SCAN+rVV10 single point in our DFT code, 6 runs (108 to 109 atoms): 35 to 173 s each on 16 vCPUs (AMD EPYC, AMD EPYC 9755, Intel Xeon Platinum 8259CL).", "r²SCAN+rVV10 relaxation in our DFT code, 14 runs (109 atoms): 157 to 408 s each on 16 vCPUs (AMD EPYC 9755, Intel Xeon 6975P-C, Intel Xeon Platinum 8488C).", "HSE06 single point in our DFT code (108 atoms): 15 s on one H200.", "HSE06 relaxation in our DFT code, 14 runs (109 atoms): 14 to 51 s each on one H100.", "HSE06 search for a lower electronic state in our DFT code, 7 runs (109 atoms): 36 to 42 s each on one H100.", "r²SCAN+rVV10 search for a lower electronic state in our DFT code, 7 runs (109 atoms): 238 to 389 s each on 16 vCPUs (AMD EPYC 9755).", "screened hybrid single point in our DFT code (108 atoms): 28 s on one H200.", "screened hybrid single point with a search for a lower electronic state in our DFT code, 4 runs (109 atoms): 47 to 141 s each on one H100.", "rev-vdW-DF2 single point in our DFT code (108 atoms): 37 s on 16 vCPUs (AMD EPYC).", "rev-vdW-DF2 relaxation with a search for a lower electronic state in our DFT code, 4 runs (109 atoms): 188 to 452 s each on 16 vCPUs (AMD EPYC 9755).", "r²SCAN+rVV10 spin–orbit single point in our DFT code (108 atoms): 14 s on one H200.", "r²SCAN+rVV10 spin–orbit single point with a search for a lower electronic state in our DFT code, 4 runs (109 atoms): 14 to 33 s each on one H100."]}